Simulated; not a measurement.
{"formula": "Ta5Nb6Au", "space_group": "Immm", "property": "optical response and colour of a metal", "method": {"name": "r²SCAN", "program": "dft", "known_error": "In our tests on 21 metals, its reflectance near 633 nm missed the measured one by 4 percentage points in the median, but by 19 to 28 in copper, TiN and AuAl₂, and in an earlier test by 38 in VN."}, "notes": ["The spectrum is that of independent particles, without local fields or spin–orbit coupling. The free electrons' damping isn't calculated, but taken as 0.1 eV. The transitions between bands are smeared by 0.1 eV, and their lifetimes, which would smooth peaks and dips, are left out.", "A reflectance is a flat surface's at normal incidence, and the colour is that of its mirror reflection in daylight. They and ε are means over polarisations. The film is free-standing and has that mean ε, and the sunlight is AM1.5G. The sphere is far smaller than the wavelength, and a value for a range is a mean over photon energy.", "The lowest plasmon is taken as the first energy at which ε₁ rises through zero with an ε₂ under 2, or under 5 if that zero is sharp. The strongest peak of energy loss can lie far higher. Over 8 eV ε₁ often grazes zero, so the plasmon can be many eV wide, and another zero could have counted. Its energy hasn't been tested against measurement."], "structure": {"cell": {"a": 4.731, "b": 6.587, "c": 13.793}, "sites": [["Ta", "2a", 0, 0, 0], ["Ta", "4i", 0, 0, 0.3333], ["Ta", "4j", 0.5, 0, 0.1661], ["Nb", "4h", 0, 0.2561, 0.5], ["Nb", "8l", 0, 0.2456, 0.1692], ["Au", "2d", 0.5, 0, 0.5]], "relaxed_in": "r²SCAN", "starting_structure": "a calculated one from the Alexandria database"}, "values": {"unscreened_plasma_energy_of_free_electrons_eV": 5.11, "least_unscreened_plasma_energy_over_polarisations_eV": 4.41, "polarisation_of_plasmon_and_onset": "along b", "lowest_plasmon_eV": 13.9, "interband_onset_eV": null, "reflectance_percent": {"450 nm": 52, "550 nm": 60, "633 nm": 64, "650 nm": 64}, "permittivity_at_633_nm": {"ε1": -8.2, "ε2": 24}, "interband_ε2": {"0.5 eV": 122, "0.75 eV": 81, "1 eV": 54, "1.25 eV": 38, "1.5 eV": 30, "2 eV": 24, "3 eV": 16, "5 eV": 16}, "plasmonic_quality_−ε1/ε2_at_633_nm": 0.34, "colour_CIELAB": {"L*": 82, "a*": 0, "b*": 8, "C*": 8}, "sunlight_absorbed_by_an_opaque_piece_percent": 32, "daylight_through_a_10_nm_film_percent": 21, "width_of_hyperbolic_range_eV": 0.0, "absorption_of_a_small_sphere_in_water_um2_per_um3": {"400 to 700 nm": 14, "700 to 1350 nm": 3.5}, "mean_interband_ε2_from_800_to_2500_nm": 60}, "ground_state": {"method": "r²SCAN", "program": "dft", "energy_above_hull_meV_per_atom": 31, "magnetic_order": "none"}, "notes_on_the_results": {"notes": ["The free electrons' plasma energy is 5.11 eV (4.9 along a, 5.9 along b and 4.4 along c). The plasmon is given for light polarised along b, where the crystal conducts best. That polarisation's ε₁ first rises through zero at 3.87 eV, but with an ε₂ of 14 that is too damped to count as a plasmon. The lowest zero that is sharp, or has little loss, is the plasmon at 13.90 eV.", "Up to 8 eV, the mean ε₂ of the transitions between bands has a local peak of 18 at 4.7 eV. For light polarised along b, the ε₂ of the transitions between bands is already over 1 at 0.3 eV, the lowest energy that is looked at, so no onset is given. A clear window, in which it stays under 1 just above the plasmon, is looked for only where the plasmon lies under 5 eV.", "At 633 nm, depending on the polarisation, it reflects 61% along a, 64% along b and 66% along c, a contrast of 6 points by the unrounded values.", "The absorption of a small sphere of it in water has no strong, clear peak between 0.5 and 5 eV, but rises to 34 μm² per μm³ by 5 eV. The sphere's plasmon needs ε₁ near −3.5 and a small ε₂.", "From 2.80 eV to 3.27 eV, ε₁ is negative for one polarisation and positive for another, and that is the widest of several such stretches. But to count as hyperbolic it has to be larger in size than ε₂ in both, and no such range is 0.05 eV wide. Within that stretch it comes nearest at 3.04 eV, where ε is 1.4 + 16i along a, −0.38 + 15i along b and −1.9 + 17i along c."]}, "run_times": {"this_property": ["r²SCAN single point with independent-particle optics (12 atoms, 320 k-points, 160-point k-mesh for the optics, 203 bands, k·p interpolation between the k-points): 3.1 min on 4 vCPUs (AMD EPYC)."]}}